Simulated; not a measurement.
{"formula": "BaO3", "space_group": "Aea2", "property": "vacancy", "of": {"defect": "O vacancy", "site": ["O", "4a", 0, 0, 0.4721], "charge": 0}, "method": {"name": "r²SCAN supercell, relaxed in a fixed cell", "program": "dft", "known_error": "In 25 pure metals the vacancy's energy was 0.3 eV from the measured one on average and up to 1.1 eV off, and O's in twelve oxides 0.8 eV and up to 1.9; no alloy or metallic compound was checked, and of magnetic compounds only two oxides, whose O vacancies were 0.3 and 0.9 eV too high."}, "notes": ["It is in a supercell of 64 atoms that repeats every 11.3 Å.", "Only the neutral defect was calculated, though in a crystal with a gap a charged one may cost less.", "An element's sites are numbered in the order in which the structure lists them.", "The remaining notes are on the crystal's structure and ground state.", "The gap in r²SCAN is typically 20 to 30% too narrow, by our tests."], "caution": "Some of these results are doubtful; see the notes after them.", "structure": {"cell": {"a": 5.863, "b": 7.225, "c": 6.33}, "sites": [["Ba", "4a", 0, 0, 0], ["O", "4a", 0, 0, 0.4721], ["O", "8b", 0.093, 0.1436, 0.6061]], "relaxed_in": "r²SCAN", "starting_structure": "a calculated one from the Open Quantum Materials Database"}, "values": {"formation_energy_with_its_atom_put_in_its_element_eV": 0.07, "element_as": "O₂ molecules", "change_of_net_moment_muB": 0.0}, "ground_state": {"method": "r²SCAN", "program": "dft", "energy_above_hull_meV_per_atom": 103, "magnetic_order": "none"}, "notes_on_the_results": {"notes": ["Of the sites that DFT relaxed, the cheapest is O1. With no atom moved, it would take 2.27 eV in a run without spin, and perhaps far less with spin.", "Relaxing moves the nearest atoms: 2 O by 0.46 Å inwards. The distances that shorten by 0.4 Å or more, to under 3.6 Å, are 2 Ba–O from 3.69 to 2.80 Å and 1 O–O from 2.34 to 1.49 Å.", "The crystal's gap in r²SCAN is 2.99 eV, and the vacancy leaves no level deep in it, and no free electrons or holes.", "A learned potential (PET-OMat) gave DFT its first guesses, and found no other low minimum by pushing the atoms around this vacancy. From the undistorted crystal, DFT reached the same energy. Also relaxed: O2, at the same energy (its largest move is O's 0.98 Å and its shortest new contact is Ba–O at 2.74 Å).", "The crystal lies above a mixture that has elemental O, so O's chemical potential in it may be above the element's, which would raise the energy by as much."]}, "run_times": {"this_property": ["The learned potential PET-OMat, relaxations of a supercell with a vacancy (63 atoms, 2 defect positions): 52 s on 16 vCPUs (AMD EPYC).", "r²SCAN relaxation in a fixed cell, 5 runs (8 k-points): from 22 s (64 atoms, 5 steps) to 53 s (63 atoms, 7 steps) on 16 vCPUs (Intel Xeon), summing to 3.2 min.", "r²SCAN single point, 12 runs (63 atoms): from 17 s (8 k-points) to 51 s (8 k-points, spin-polarised) on 16 vCPUs (Intel Xeon), summing to 6.9 min.", "r²SCAN single point, 2 runs (8 atoms): 7 s (64 k-points) and 10 s (128 k-points) on 4 vCPUs (Intel Xeon).", "Together these used 2.9 vCPU-hours.", "Its runs, timed or not, include those on the perfect crystal, but not any shared ones behind its element's energy."]}}